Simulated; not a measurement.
{"formula": "Fe3Al2Si3O12", "space_group": "Ia-3d", "property": "the elastic constants, and the bulk, shear and Young's moduli", "method": {"name": "small strains, starting from the crystal as relaxed in rVV10", "program": "VASP 6.6.1", "run_in": "rVV10", "as_run": ["VASP strained the relaxed crystal, in rVV10."], "in_general": "The cell is strained slightly along each independent direction, its atoms are relaxed, and the elastic constants are read from the stresses, in the ground state's own method and magnetic order. The moduli are Hill's means for a dense polycrystal at 0 K. They say how a perfect crystal gives at first, and nothing of when it yields or breaks. Our DFT code, VASP or ABINIT gives the forces and stresses, and our own scripts fit the constants to them. Outside our DFT code they also relax the atoms, and they correct VASP's stress for its cutoff.", "caveats": ["The ground state's runs didn't search the filling of the open d or f shell, so a state of lower energy, perhaps with a gap, may have been missed."]}, "notes": ["VASP strained the relaxed crystal, in rVV10."], "structure": {"cell": {"a": 11.656}, "sites": [["Fe", "24c", 0.125, 0, 0.25], ["Al", "16a", 0, 0, 0], ["Si", "24d", 0.375, 0, 0.25], ["O", "96h", 0.0338, 0.0488, 0.6527]], "relaxed_in": "rVV10", "starting_structure": "a measured one from the Crystallography Open Database"}, "values": {"bulk_modulus_in_GPa": null, "shear_modulus_in_GPa": null, "Young's_modulus_in_GPa": null}, "notes_on_the_results": {"notes": ["Stiffness: no result. A strained cell's calculation didn't finish."]}, "run_times": {"this_calculation": ["The learned potential PET-OMat, finite-difference Hessian to precondition DFT's relaxation, 4 runs (80 atoms): 22 to 32 s each on 4 vCPUs (Intel Xeon), summing to 1.8 min.", "VASP, rVV10 relaxation in a fixed cell for the elastic constants, unfinished (80 atoms, 5×5×5 k-mesh, spin-polarised): 5.0 h on 32 vCPUs (Intel Xeon).", "Together these used 160 vCPU-hours."]}}